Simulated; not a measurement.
{"material": "CuSe₂ on 3C-SiC(001)", "family": "contacts to silicon carbide", "design": {"semiconductor": "3C-SiC", "face": "(001)", "contact": "CuSe2"}, "name": "CuSe₂ on 3C-SiC(001)", "semiconductor": "3C-SiC", "semiconductor_face": "(001)", "contact": "CuSe2", "contact_structure": "relaxed from COD 4105298", "contact_space_group": "Pnnm", "spin": "none, so any magnetic order is left out", "terminating_element": null, "segregated_element": null, "method": "Periodic cells of alternating semiconductor and contact, each with two interfaces and its own orientation of the contact, which takes the strain. The learned potential PET-MAD chose each cell's endings and arrangement. Our DFT code then relaxed all but the semiconductor's middle in r²SCAN (PAW, 480 eV). That build's own runs of the bulk crystals set its energies and levels against tables of the crystals' lattices, energies of formation and HSE06 band edges. Those tables and the comparison with measurements were made beforehand, with older builds of our DFT code. The potential searched cell 1 twice, on slabs with 6 and with 12 Å of the contact, and the first structure was kept unless the second was over 0.02 J/m² lower by that potential. A barrier joins r²SCAN's Fermi level to the bulk's HSE06 band edges through the electrostatic potential in that middle, with spin–orbit coupling in the valence edge. It and the interface energy are means of the cell's two interfaces. The interface energy is against the bulk semiconductor and the strained contact, whose strain energy is the learned potential's, at the chemical potentials given, which are in the middle of any range that is left free, and against the pure element for any added atoms. That with no reservoir has each cell at the potentials that favour it least, of those that the two crystals allow. A relaxation has settled once its forces are under 0.12 eV/Å and the next step promises under 0.03 eV, or once they are under 0.35 eV/Å and two steps have gained under 0.03 eV.", "check_against_measurements": {"summary": "This method failed its comparison with measurements on such contacts. Against 8 published barriers of cleanly laid or reacted contacts on bare 6H-SiC, it was 0.39 eV off (root mean square), and 0.18 eV too high on average. Seven more, on oxygen-covered 3C-SiC, were 0.71 eV too low. Over all 15, the difference between two contacts was 0.51 eV off, which is worse than the 0.41 eV of predicting none, and had the right sign in only 12 of 23 pairs that differ by 0.2 eV or more. Most compounds, and interface energies, are unchecked. The calculated gaps are 0.11 to 0.14 eV under the measured ones in Hara's thesis (Kyoto University). So these values are this method's, and aren't known to be a real contact's.", "properties": {}}, "notes": ["every interface is clean and at 0 K; the search lets the outer 3 to 4 Å of each crystal mix, which for a reactive metal can take up most or all of the contact, as that may be only 11 Å thick", "the search is short and can miss the lowest arrangement, and the barriers have no image lowering or band bending", "the k-mesh is shifted to leave out the zone's centre, so states at a band's very edge aren't sampled; a negative barrier means that the Fermi level lies in the band, and its size is rough", "VASP supplied the band edges' small steps from the k-mesh to the true extrema, and the spin–orbit shift"], "caution": "Some of these results are doubtful; see the notes after them.", "electron_barrier_eV": 0.21, "hole_barrier_eV": 2.02, "hse06_band_gap_eV": 2.22, "interface_energy_J_per_m2": 0.61, "interface_energy_with_no_reservoir_J_per_m2": 0.98, "values_are": "means over the cells", "cells_without_a_result": 0, "barrier_standard_error_eV": 0.16, "barrier_standard_error_is": "from the difference between a cell's two interfaces", "chemical_potentials_against_the_elements_eV": {"Si": -0.36, "C": -0.36, "Cu": -0.2, "Se": -0.1}, "cells": [{"contact_face": "(010)", "contact_strains_percent": [3.5, -3.4], "area_angstrom2": 56.9, "formula": "C54Cu12Se32Si60", "electron_barrier_eV": 0.21, "hole_barrier_eV": 2.01, "interface_energy_J_per_m2": 0.5, "rough_electron_barriers_at_the_semiconductors_upper_and_lower_faces_from_the_field_in_its_middle_eV": [-0.04, 0.47], "k_mesh": [4, 4, 1], "largest_force_eV_per_angstrom": 0.069, "relaxation_settled": true, "thickest_mixed_layer_angstrom": 0.0, "contact_atoms": 44, "contact_atoms_over_3.6_angstrom_from_the_semiconductors": 36, "structure_from_the_learned_potential": {"lattice_angstrom": [[6.157, 0.0, 0.0], [0.0, 9.236, 0.0], [1.877, -4.473, 40.029]], "species": ["Se", "Se", "Se", "Cu", "Cu", "Cu", "Se", "Se", "Se", "Se", "Se", "Se", "Se", "Si", "Si", "Si", "Si", "Si", "Si", "C", "C", "C", "C", "C", "C", "Si", "Si", "Si", "Si", "Si", "Si", "C", "C", "C", "C", "C", "C", "Si", "Si", "Si", "Si", "Si", "Si", "C", "C", "C", "C", "C", "C", "Si", "Si", "Si", "Si", "Si", "Si", "C", "C", "C", "C", "C", "C", "Si", "Si", "Si", "Si", "Si", "Si", "C", "C", "C", "C", "C", "C", "Si", "Si", "Si", "Si", "Si", "Si", "C", "C", "C", "C", "C", "C", "Si", "Si", "Si", "Si", "Si", "Si", "C", "C", "C", "C", "C", "C", "Si", "Si", "Si", "Si", "Si", "Si", "C", "C", "C", "C", "C", "C", "Si", "Si", "Si", "Si", "Si", "Si", "C", "C", "C", "C", "C", "C", "Si", "Si", "Si", "Si", "Si", "Si", "Se", "Se", "Se", "Se", "Se", "Se", "Se", "Cu", "Cu", "Cu", "Se", "Se", "Se", "Se", "Se", "Se", "Cu", "Cu", "Cu", "Se", "Se", "Se", "Se", "Se", "Se", "Cu", "Cu", "Cu", "Se", "Se", "Se"], "cartesian_positions_angstrom": [[3.271, 4.011, -16.406], [5.323, 0.937, -16.377], [1.223, 7.09, -16.375], [0.868, 4.517, -16.042], [4.968, 7.626, -16.031], [2.914, 1.429, -16.017], [4.868, 5.242, -15.167], [0.767, 2.149, -15.112], [2.809, 8.298, -15.096], [3.075, 4.98, -11.955], [0.006, 4.265, -11.948], [0.002, 7.877, -11.887], [3.077, 1.381, -11.88], [4.617, 4.625, -10.365], [1.541, 4.625, -10.354], [4.35, 7.728, -10.344], [1.809, 7.728, -10.342], [4.885, 1.521, -10.339], [1.268, 1.522, -10.339], [4.623, 6.161, -9.284], [4.609, 3.088, -9.282], [1.545, 3.086, -9.277], [1.532, 6.164, -9.28], [4.616, 9.242, -9.236], [1.539, 9.242, -9.236], [3.079, 3.064, -8.182], [6.156, 6.18, -8.184], [3.078, 6.144, -8.168], [6.155, 3.103, -8.167], [3.078, 0.034, -8.157], [6.156, 9.209, -8.158], [-0.001, 1.546, -7.096], [3.078, 7.698, -7.094], [3.077, 4.608, -7.09], [6.157, 4.636, -7.09], [-0.001, 7.688, -7.07], [3.078, 1.554, -7.069], [4.617, 4.62, -5.991], [1.539, 4.62, -5.99], [1.543, 7.694, -5.988], [1.535, 1.545, -5.988], [4.614, 7.695, -5.988], [4.622, 1.545, -5.988], [1.537, 3.082, -4.902], [1.541, 6.157, -4.901], [1.539, 0.002, -4.904], [4.62, 3.083, -4.902], [4.616, 6.157, -4.902], [4.617, 0.002, -4.904], [3.079, 0.0, -3.81], [3.079, 3.079, -3.81], [3.079, 6.157, -3.81], [6.157, 0.0, -3.81], [6.157, 3.079, -3.81], [6.157, 6.157, -3.81], [3.079, 1.539, -2.721], [3.079, 4.618, -2.721], [3.079, 7.696, -2.721], [6.157, 1.539, -2.721], [6.157, 4.618, -2.721], [6.157, 7.696, -2.721], [4.618, 7.696, -1.633], [4.618, 1.539, -1.633], [4.618, 4.618, -1.633], [1.539, 7.696, -1.633], [1.539, 1.539, -1.633], [1.539, 4.618, -1.633], [4.618, 0.0, -0.544], [4.618, 3.079, -0.544], [4.618, 6.157, -0.544], [1.539, 0.0, -0.544], [1.539, 3.079, -0.544], [1.539, 6.157, -0.544], [0.0, 6.157, 0.544], [0.0, 0.0, 0.544], [0.0, 3.079, 0.544], [3.079, 6.157, 0.544], [3.079, 0.0, 0.544], [3.079, 3.079, 0.544], [0.0, 7.696, 1.633], [0.0, 1.539, 1.633], [0.0, 4.618, 1.633], [3.079, 7.696, 1.633], [3.079, 1.539, 1.633], [3.079, 4.618, 1.633], [1.539, 4.618, 2.721], [1.539, 7.696, 2.721], [1.539, 1.539, 2.721], [4.618, 4.618, 2.721], [4.618, 7.696, 2.721], [4.618, 1.539, 2.721], [1.539, 6.157, 3.81], [1.539, 0.0, 3.81], [1.539, 3.079, 3.81], [4.618, 6.157, 3.81], [4.618, 0.0, 3.81], [4.618, 3.079, 3.81], [3.079, 3.079, 4.9], [3.079, 6.146, 4.891], [3.079, 0.004, 4.885], [6.157, 3.085, 4.891], [6.157, 6.152, 4.9], [6.158, -0.009, 4.886], [3.079, 7.692, 5.961], [6.158, 1.539, 5.962], [6.157, 7.69, 5.997], [3.08, 1.541, 5.997], [6.157, 4.616, 6.021], [3.079, 4.613, 6.021], [1.567, 7.701, 7.047], [4.59, 7.701, 7.048], [1.513, 1.528, 7.048], [4.646, 1.528, 7.049], [1.54, 4.614, 7.11], [4.618, 4.612, 7.111], [1.54, 9.232, 8.143], [4.618, -0.004, 8.145], [4.6, 6.178, 8.19], [1.556, 6.178, 8.191], [1.525, 3.05, 8.194], [4.637, 3.049, 8.196], [0.001, 8.932, 9.194], [3.078, 0.289, 9.196], [6.156, 6.501, 9.207], [3.08, 2.72, 9.211], [0.004, 3.038, 9.292], [3.079, 6.193, 9.288], [0.006, 4.815, 10.824], [3.085, 4.42, 10.823], [0.015, 1.323, 10.843], [3.078, 7.901, 10.844], [5.721, 6.936, 14.003], [3.65, 0.778, 14.008], [1.595, 3.826, 14.065], [5.803, 0.061, 14.928], [1.705, 6.228, 14.933], [3.757, 3.134, 14.953], [4.113, 5.707, 15.252], [2.063, 8.799, 15.278], [0.002, 2.615, 15.323], [0.991, 5.65, 17.228], [3.043, 2.567, 17.243], [5.094, 8.719, 17.226], [4.823, 6.229, 17.859], [0.716, 3.151, 17.875], [2.77, 0.071, 17.861], [2.517, 6.811, 18.585], [4.567, 3.74, 18.595], [0.461, 0.644, 18.59], [5.59, 6.806, 20.34], [1.487, 3.735, 20.337], [3.537, 0.657, 20.332], [1.744, 6.23, 21.058], [3.796, 3.155, 21.062], [5.844, 0.071, 21.054], [2.015, 8.722, 21.687], [4.067, 5.644, 21.702], [6.12, 2.571, 21.696]]}, "structure_relaxed_in_r2scan": {"lattice_angstrom": [[6.157, 0.0, 0.0], [0.0, 9.236, 0.0], [1.753, -4.586, 40.294]], "species": ["Se", "Se", "Se", "Cu", "Cu", "Cu", "Se", "Se", "Se", "Se", "Se", "Se", "Se", "Si", "Si", "Si", "Si", "Si", "Si", "C", "C", "C", "C", "C", "C", "Si", "Si", "Si", "Si", "Si", "Si", "C", "C", "C", "C", "C", "C", "Si", "Si", "Si", "Si", "Si", "Si", "C", "C", "C", "C", "C", "C", "Si", "Si", "Si", "Si", "Si", "Si", "C", "C", "C", "C", "C", "C", "Si", "Si", "Si", "Si", "Si", "Si", "C", "C", "C", "C", "C", "C", "Si", "Si", "Si", "Si", "Si", "Si", "C", "C", "C", "C", "C", "C", "Si", "Si", "Si", "Si", "Si", "Si", "C", "C", "C", "C", "C", "C", "Si", "Si", "Si", "Si", "Si", "Si", "C", "C", "C", "C", "C", "C", "Si", "Si", "Si", "Si", "Si", "Si", "C", "C", "C", "C", "C", "C", "Si", "Si", "Si", "Si", "Si", "Si", "Se", "Se", "Se", "Se", "Se", "Se", "Se", "Cu", "Cu", "Cu", "Se", "Se", "Se", "Se", "Se", "Se", "Cu", "Cu", "Cu", "Se", "Se", "Se", "Se", "Se", "Se", "Cu", "Cu", "Cu", "Se", "Se", "Se"], "cartesian_positions_angstrom": [[3.171, 3.89, -16.212], [5.225, 0.824, -16.17], [1.13, 6.974, -16.178], [0.833, 4.489, -16.048], [4.944, 7.597, -16.032], [2.879, 1.414, -16.014], [4.849, 5.256, -15.214], [0.749, 2.167, -15.137], [2.803, 8.316, -15.136], [3.076, 4.937, -11.964], [0.007, 4.299, -11.955], [-0.0, 7.878, -11.926], [3.084, 1.368, -11.92], [4.618, 4.622, -10.37], [1.543, 4.619, -10.362], [4.377, 7.724, -10.345], [1.782, 7.723, -10.345], [4.862, 1.518, -10.341], [1.299, 1.518, -10.342], [4.625, 6.157, -9.283], [4.612, 3.086, -9.282], [1.549, 3.083, -9.279], [1.532, 6.157, -9.282], [4.619, 9.237, -9.238], [1.54, 9.238, -9.239], [3.081, 3.063, -8.187], [6.157, 6.176, -8.188], [3.079, 6.138, -8.174], [6.158, 3.102, -8.173], [3.08, 0.031, -8.163], [6.158, 9.208, -8.163], [0.001, 1.544, -7.092], [3.08, 7.694, -7.092], [3.08, 4.606, -7.086], [6.158, 4.633, -7.086], [0.0, 7.688, -7.069], [3.08, 1.55, -7.07], [4.618, 4.619, -5.993], [1.54, 4.619, -5.994], [1.543, 7.693, -5.992], [1.537, 1.545, -5.992], [4.615, 7.693, -5.991], [4.622, 1.544, -5.992], [1.538, 3.081, -4.899], [1.542, 6.156, -4.899], [1.539, 0.001, -4.902], [4.62, 3.081, -4.899], [4.616, 6.156, -4.899], [4.618, 0.001, -4.902], [3.079, 0.0, -3.81], [3.079, 3.079, -3.81], [3.079, 6.157, -3.81], [6.157, 0.0, -3.81], [6.157, 3.079, -3.81], [6.157, 6.157, -3.81], [3.079, 1.539, -2.721], [3.079, 4.618, -2.721], [3.079, 7.696, -2.721], [6.157, 1.539, -2.721], [6.157, 4.618, -2.721], [6.157, 7.696, -2.721], [4.618, 7.696, -1.633], [4.618, 1.539, -1.633], [4.618, 4.618, -1.633], [1.539, 7.696, -1.633], [1.539, 1.539, -1.633], [1.539, 4.618, -1.633], [4.618, 0.0, -0.544], [4.618, 3.079, -0.544], [4.618, 6.157, -0.544], [1.539, 0.0, -0.544], [1.539, 3.079, -0.544], [1.539, 6.157, -0.544], [0.0, 6.157, 0.544], [0.0, 0.0, 0.544], [0.0, 3.079, 0.544], [3.079, 6.157, 0.544], [3.079, 0.0, 0.544], [3.079, 3.079, 0.544], [0.0, 7.696, 1.633], [0.0, 1.539, 1.633], [0.0, 4.618, 1.633], [3.079, 7.696, 1.633], [3.079, 1.539, 1.633], [3.079, 4.618, 1.633], [1.539, 4.618, 2.721], [1.539, 7.696, 2.721], [1.539, 1.539, 2.721], [4.618, 4.618, 2.721], [4.618, 7.696, 2.721], [4.618, 1.539, 2.721], [1.539, 6.157, 3.81], [1.539, 0.0, 3.81], [1.539, 3.079, 3.81], [4.618, 6.157, 3.81], [4.618, 0.0, 3.81], [4.618, 3.079, 3.81], [3.079, 3.082, 4.908], [3.079, 6.148, 4.898], [3.079, 0.01, 4.895], [6.157, 3.087, 4.898], [6.157, 6.152, 4.908], [6.157, -0.01, 4.895], [3.079, 7.698, 5.956], [6.158, 1.538, 5.956], [6.158, 7.687, 6.002], [3.079, 1.548, 6.002], [6.158, 4.619, 6.015], [3.079, 4.616, 6.014], [1.576, 7.697, 7.062], [4.582, 7.698, 7.062], [1.504, 1.538, 7.063], [4.655, 1.538, 7.063], [1.54, 4.617, 7.118], [4.618, 4.617, 7.119], [1.539, 9.235, 8.136], [4.618, -0.0, 8.137], [4.593, 6.178, 8.19], [1.565, 6.177, 8.191], [1.515, 3.057, 8.192], [4.646, 3.056, 8.194], [0.0, 8.965, 9.2], [3.078, 0.269, 9.201], [6.157, 6.492, 9.223], [3.08, 2.743, 9.224], [0.003, 3.117, 9.328], [3.08, 6.122, 9.322], [0.004, 4.956, 10.86], [3.088, 4.285, 10.856], [0.01, 1.354, 10.86], [3.078, 7.877, 10.857], [5.645, 6.904, 13.948], [3.575, 0.736, 13.939], [1.511, 3.778, 14.022], [5.708, -0.014, 14.839], [1.608, 6.136, 14.826], [3.658, 3.043, 14.867], [3.948, 5.528, 14.936], [1.897, 8.617, 14.954], [-0.158, 2.449, 15.075], [0.968, 5.665, 17.262], [3.021, 2.57, 17.287], [5.07, 8.727, 17.274], [4.957, 6.345, 18.193], [0.836, 3.264, 18.16], [2.902, 0.184, 18.199], [2.58, 6.898, 18.519], [4.629, 3.826, 18.531], [0.525, 0.735, 18.524], [5.645, 6.883, 20.578], [1.541, 3.812, 20.557], [3.6, 0.732, 20.579], [1.864, 6.329, 20.893], [3.915, 3.256, 20.896], [5.972, 0.179, 20.895], [1.977, 8.707, 21.805], [4.026, 5.631, 21.82], [6.087, 2.566, 21.807]]}}, {"contact_face": "(100)", "contact_strains_percent": [-0.2, -5.1], "area_angstrom2": 66.3, "formula": "C70Cu12Se30Si77", "electron_barrier_eV": 0.35, "hole_barrier_eV": 1.87, "interface_energy_J_per_m2": 0.53, "rough_electron_barriers_at_the_semiconductors_upper_and_lower_faces_from_the_field_in_its_middle_eV": [0.28, 0.43], "k_mesh": [4, 4, 1], "largest_force_eV_per_angstrom": 0.059, "relaxation_settled": true, "thickest_mixed_layer_angstrom": 0.0, "contact_atoms": 42, "contact_atoms_over_3.6_angstrom_from_the_semiconductors": 32, "structure_from_the_learned_potential": {"lattice_angstrom": [[3.079, 6.157, 0.0], [-9.236, 3.079, 0.0], [-4.08, 1.817, 38.657]], "species": ["Cu", "Cu", "Se", "Se", "Cu", "Se", "Se", "Se", "Se", "Se", "Se", "Se", "Si", "Si", "Si", "Si", "Si", "Si", "Si", "C", "C", "C", "C", "C", "C", "C", "Si", "Si", "Si", "Si", "Si", "Si", "Si", "C", "C", "C", "C", "C", "C", "C", "Si", "Si", "Si", "Si", "Si", "Si", "Si", "C", "C", "C", "C", "C", "C", "C", "Si", "Si", "Si", "Si", "Si", "Si", "Si", "C", "C", "C", "C", "C", "C", "C", "Si", "Si", "Si", "Si", "Si", "Si", "Si", "C", "C", "C", "C", "C", "C", "C", "Si", "Si", "Si", "Si", "Si", "Si", "Si", "C", "C", "C", "C", "C", "C", "C", "Si", "Si", "Si", "Si", "Si", "Si", "Si", "C", "C", "C", "C", "C", "C", "C", "Si", "Si", "Si", "Si", "Si", "Si", "Si", "C", "C", "C", "C", "C", "C", "C", "Si", "Si", "Si", "Si", "Si", "Si", "Si", "C", "C", "C", "C", "C", "C", "C", "Si", "Si", "Si", "Si", "Si", "Si", "Si", "C", "C", "C", "C", "C", "C", "C", "Si", "Si", "Si", "Si", "Si", "Si", "Si", "Se", "Se", "Se", "Se", "Se", "Se", "Cu", "Se", "Cu", "Se", "Cu", "Se", "Se", "Se", "Se", "Cu", "Cu", "Cu", "Se", "Se", "Se", "Se", "Se", "Se", "Cu", "Cu", "Cu", "Se", "Se", "Se"], "cartesian_positions_angstrom": [[-2.496, 5.847, -16.715], [-4.558, 4.476, -16.051], [-5.214, 8.437, -15.929], [-1.332, 2.782, -15.333], [0.859, 3.621, -15.357], [-2.631, 4.732, -14.683], [-6.473, 7.508, -14.214], [-3.148, 1.926, -11.958], [0.076, 1.187, -11.955], [-3.377, 7.494, -11.919], [-5.858, 4.808, -11.914], [-0.001, 4.634, -11.876], [-1.538, 1.546, -10.397], [-1.661, 7.733, -10.386], [-7.573, 4.592, -10.38], [1.783, 4.614, -10.33], [-1.785, 4.63, -10.329], [-4.984, 7.668, -10.305], [-4.255, 4.655, -10.297], [-1.557, 6.197, -9.284], [-7.678, 6.128, -9.28], [1.529, 6.179, -9.283], [-1.53, 3.066, -9.28], [-7.688, 3.08, -9.269], [-4.627, 3.084, -9.267], [-4.619, 6.162, -9.206], [-0.01, 6.161, -8.198], [0.01, 3.081, -8.196], [-6.157, 3.081, -8.166], [-0.002, 0.035, -8.168], [-3.078, 3.05, -8.167], [-3.081, 6.196, -8.146], [-6.154, 6.128, -8.144], [-0.001, 4.621, -7.11], [-6.163, 7.707, -7.097], [-3.075, 4.615, -7.1], [-3.08, 1.526, -7.082], [0.001, 1.558, -7.081], [-6.165, 4.605, -7.063], [-3.073, 7.715, -7.063], [-1.536, 4.615, -5.999], [1.535, 4.625, -5.998], [-4.622, 7.704, -5.988], [-4.614, 4.614, -5.988], [-1.539, 1.541, -5.989], [-4.614, 1.54, -5.979], [-7.7, 4.62, -5.979], [-1.54, 3.08, -4.905], [-1.539, 6.152, -4.905], [-7.698, 6.165, -4.905], [1.539, 6.159, -4.905], [-4.614, 3.079, -4.898], [-4.618, 6.159, -4.907], [-7.701, 3.08, -4.898], [0.0, 0.0, -3.81], [0.0, 3.079, -3.81], [-6.157, 3.079, -3.81], [-6.157, 6.157, -3.81], [0.0, 6.157, -3.81], [-3.079, 3.079, -3.81], [-3.079, 6.157, -3.81], [0.0, 1.539, -2.721], [0.0, 4.618, -2.721], [-6.157, 4.618, -2.721], [-6.157, 7.696, -2.721], [-3.079, 1.539, -2.721], [-3.079, 4.618, -2.721], [-3.079, 7.696, -2.721], [-4.618, 7.696, -1.633], [-7.696, 4.618, -1.633], [-4.618, 1.539, -1.633], [-4.618, 4.618, -1.633], [1.539, 4.618, -1.633], [-1.539, 1.539, -1.633], [-1.539, 4.618, -1.633], [-7.696, 3.079, -0.544], [-7.696, 6.157, -0.544], [-4.618, 3.079, -0.544], [-4.618, 6.157, -0.544], [1.539, 6.157, -0.544], [-1.539, 3.079, -0.544], [-1.539, 6.157, -0.544], [-3.079, 6.157, 0.544], [-6.157, 3.079, 0.544], [0.0, 6.157, 0.544], [-3.079, 3.079, 0.544], [-6.157, 6.157, 0.544], [0.0, 0.0, 0.544], [0.0, 3.079, 0.544], [-3.079, 7.696, 1.633], [-6.157, 4.618, 1.633], [-3.079, 1.539, 1.633], [-3.079, 4.618, 1.633], [-6.157, 7.696, 1.633], [0.0, 1.539, 1.633], [0.0, 4.618, 1.633], [-1.539, 4.618, 2.721], [-4.618, 1.539, 2.721], [1.539, 4.618, 2.721], [-1.539, 1.539, 2.721], [-4.618, 4.618, 2.721], [-4.618, 7.696, 2.721], [-7.696, 4.618, 2.721], [-1.539, 6.157, 3.81], [-4.618, 3.079, 3.81], [1.539, 6.157, 3.81], [-1.539, 3.079, 3.81], [-4.618, 6.157, 3.81], [-7.696, 3.079, 3.81], [1.539, 3.079, 3.81], [0.002, 3.076, 4.896], [0.002, 6.155, 4.896], [-6.158, 6.157, 4.897], [0.0, -0.002, 4.896], [-3.077, 3.078, 4.898], [-3.08, 6.154, 4.898], [-6.158, 3.076, 4.896], [0.004, 4.614, 5.989], [-6.162, 4.617, 5.989], [-3.072, 1.539, 5.99], [-3.085, 7.692, 5.99], [-6.156, 7.697, 5.992], [0.0, 1.534, 5.991], [-3.078, 4.616, 5.997], [-4.618, 1.535, 7.062], [1.543, 4.62, 7.076], [-7.699, 4.606, 7.076], [-4.627, 4.619, 7.075], [-1.53, 4.608, 7.076], [-4.622, 7.694, 7.085], [-1.533, 1.532, 7.083], [-1.51, 6.155, 8.151], [-4.646, 3.072, 8.152], [-7.695, 6.152, 8.156], [-4.624, 6.157, 8.187], [-1.532, 3.068, 8.186], [1.547, 6.152, 8.191], [-7.702, 3.073, 8.193], [-3.118, 3.072, 9.219], [-3.037, 6.15, 9.219], [-6.19, 6.145, 9.26], [0.034, 3.078, 9.258], [0.005, 6.16, 9.272], [-6.159, 3.063, 9.275], [-6.157, 9.228, 9.287], [-3.078, 4.611, 10.274], [-3.101, 1.551, 10.35], [-3.055, 7.67, 10.35], [0.022, 1.542, 10.378], [0.015, 4.625, 10.379], [-6.168, 4.601, 10.382], [-6.179, 7.679, 10.382], [-1.576, 4.309, 11.371], [-4.574, 4.908, 11.379], [-1.551, 1.891, 11.39], [-4.603, 7.329, 11.392], [-1.538, 7.689, 11.47], [-7.689, 4.503, 11.49], [1.532, 4.718, 11.496], [-1.821, 5.939, 12.979], [-4.302, 3.273, 12.983], [-7.618, 2.744, 13.02], [1.478, 6.482, 13.025], [1.486, 3.066, 13.068], [-4.962, 6.096, 15.181], [-2.956, 4.927, 15.899], [-1.248, 3.443, 15.94], [-6.62, 5.107, 16.61], [-3.518, 7.079, 16.778], [0.235, 4.99, 16.736], [-8.578, 3.908, 16.95], [-2.989, 1.039, 17.427], [-4.882, 3.822, 17.605], [-7.073, 7.162, 17.734], [-0.959, 2.214, 18.233], [-3.206, 5.256, 18.591], [-5.059, 8.351, 18.583], [0.919, 3.279, 19.596], [-1.128, 6.283, 19.232], [-6.079, 3.189, 19.543], [-2.577, 3.227, 20.016], [-4.784, 6.55, 20.26], [-0.658, 0.21, 20.386], [0.281, 5.342, 21.055], [-4.502, 1.932, 20.928], [-6.588, 5.048, 21.097], [-1.564, 4.034, 22.044], [-3.47, 7.408, 22.018], [-8.553, 3.959, 22.204]]}, "structure_relaxed_in_r2scan": {"lattice_angstrom": [[3.079, 6.157, 0.0], [-9.236, 3.079, 0.0], [-4.066, 1.796, 38.68]], "species": ["Cu", "Cu", "Se", "Se", "Cu", "Se", "Se", "Se", "Se", "Se", "Se", "Se", "Si", "Si", "Si", "Si", "Si", "Si", "Si", "C", "C", "C", "C", "C", "C", "C", "Si", "Si", "Si", "Si", "Si", "Si", "Si", "C", "C", "C", "C", "C", "C", "C", "Si", "Si", "Si", "Si", "Si", "Si", "Si", "C", "C", "C", "C", "C", "C", "C", "Si", "Si", "Si", "Si", "Si", "Si", "Si", "C", "C", "C", "C", "C", "C", "C", "Si", "Si", "Si", "Si", "Si", "Si", "Si", "C", "C", "C", "C", "C", "C", "C", "Si", "Si", "Si", "Si", "Si", "Si", "Si", "C", "C", "C", "C", "C", "C", "C", "Si", "Si", "Si", "Si", "Si", "Si", "Si", "C", "C", "C", "C", "C", "C", "C", "Si", "Si", "Si", "Si", "Si", "Si", "Si", "C", "C", "C", "C", "C", "C", "C", "Si", "Si", "Si", "Si", "Si", "Si", "Si", "C", "C", "C", "C", "C", "C", "C", "Si", "Si", "Si", "Si", "Si", "Si", "Si", "C", "C", "C", "C", "C", "C", "C", "Si", "Si", "Si", "Si", "Si", "Si", "Si", "Se", "Se", "Se", "Se", "Se", "Se", "Cu", "Se", "Cu", "Se", "Cu", "Se", "Se", "Se", "Se", "Cu", "Cu", "Cu", "Se", "Se", "Se", "Se", "Se", "Se", "Cu", "Cu", "Cu", "Se", "Se", "Se"], "cartesian_positions_angstrom": [[-2.466, 5.853, -16.731], [-4.596, 4.493, -16.041], [-5.182, 8.43, -16.007], [-1.361, 2.809, -15.302], [0.841, 3.63, -15.35], [-2.676, 4.774, -14.69], [-6.444, 7.516, -14.298], [-3.152, 1.904, -11.96], [0.077, 1.176, -11.952], [-3.391, 7.489, -11.921], [-5.844, 4.804, -11.918], [-0.0, 4.623, -11.902], [-1.54, 1.538, -10.383], [-1.66, 7.726, -10.377], [-7.572, 4.582, -10.372], [1.771, 4.608, -10.32], [-1.772, 4.622, -10.319], [-4.97, 7.66, -10.29], [-4.263, 4.646, -10.287], [-1.553, 6.192, -9.274], [-7.681, 6.117, -9.273], [1.529, 6.174, -9.269], [-1.527, 3.057, -9.268], [-7.687, 3.075, -9.257], [-4.627, 3.074, -9.256], [-4.618, 6.154, -9.196], [-0.009, 6.158, -8.192], [0.01, 3.076, -8.191], [-6.157, 3.076, -8.16], [-0.001, 0.034, -8.163], [-3.077, 3.039, -8.163], [-3.08, 6.193, -8.144], [-6.155, 6.117, -8.143], [0.001, 4.617, -7.102], [-6.163, 7.7, -7.093], [-3.073, 4.61, -7.094], [-3.077, 1.523, -7.069], [0.001, 1.553, -7.071], [-6.165, 4.601, -7.054], [-3.07, 7.709, -7.054], [-1.534, 4.612, -5.999], [1.535, 4.622, -5.998], [-4.622, 7.702, -5.989], [-4.613, 4.611, -5.989], [-1.538, 1.538, -5.985], [-4.612, 1.537, -5.978], [-7.701, 4.617, -5.978], [-1.54, 3.079, -4.9], [-1.539, 6.15, -4.9], [-7.697, 6.162, -4.9], [1.539, 6.156, -4.9], [-4.613, 3.077, -4.894], [-4.618, 6.157, -4.904], [-7.701, 3.078, -4.894], [0.0, 0.0, -3.81], [0.0, 3.079, -3.81], [-6.157, 3.079, -3.81], [-6.157, 6.157, -3.81], [0.0, 6.157, -3.81], [-3.079, 3.079, -3.81], [-3.079, 6.157, -3.81], [0.0, 1.539, -2.721], [0.0, 4.618, -2.721], [-6.157, 4.618, -2.721], [-6.157, 7.696, -2.721], [-3.079, 1.539, -2.721], [-3.079, 4.618, -2.721], [-3.079, 7.696, -2.721], [-4.618, 7.696, -1.633], [-7.696, 4.618, -1.633], [-4.618, 1.539, -1.633], [-4.618, 4.618, -1.633], [1.539, 4.618, -1.633], [-1.539, 1.539, -1.633], [-1.539, 4.618, -1.633], [-7.696, 3.079, -0.544], [-7.696, 6.157, -0.544], [-4.618, 3.079, -0.544], [-4.618, 6.157, -0.544], [1.539, 6.157, -0.544], [-1.539, 3.079, -0.544], [-1.539, 6.157, -0.544], [-3.079, 6.157, 0.544], [-6.157, 3.079, 0.544], [0.0, 6.157, 0.544], [-3.079, 3.079, 0.544], [-6.157, 6.157, 0.544], [0.0, 0.0, 0.544], [0.0, 3.079, 0.544], [-3.079, 7.696, 1.633], [-6.157, 4.618, 1.633], [-3.079, 1.539, 1.633], [-3.079, 4.618, 1.633], [-6.157, 7.696, 1.633], [0.0, 1.539, 1.633], [0.0, 4.618, 1.633], [-1.539, 4.618, 2.721], [-4.618, 1.539, 2.721], [1.539, 4.618, 2.721], [-1.539, 1.539, 2.721], [-4.618, 4.618, 2.721], [-4.618, 7.696, 2.721], [-7.696, 4.618, 2.721], [-1.539, 6.157, 3.81], [-4.618, 3.079, 3.81], [1.539, 6.157, 3.81], [-1.539, 3.079, 3.81], [-4.618, 6.157, 3.81], [-7.696, 3.079, 3.81], [1.539, 3.079, 3.81], [0.002, 3.078, 4.898], [0.001, 6.159, 4.898], [-6.159, 6.158, 4.898], [0.0, 0.0, 4.897], [-3.077, 3.08, 4.899], [-3.08, 6.156, 4.899], [-6.158, 3.077, 4.898], [0.005, 4.617, 5.986], [-6.162, 4.619, 5.987], [-3.072, 1.544, 5.989], [-3.084, 7.693, 5.989], [-6.157, 7.7, 5.988], [0.0, 1.537, 5.989], [-3.078, 4.618, 5.996], [-4.617, 1.54, 7.062], [1.543, 4.626, 7.076], [-7.699, 4.61, 7.077], [-4.627, 4.623, 7.077], [-1.528, 4.613, 7.077], [-4.624, 7.699, 7.084], [-1.532, 1.538, 7.085], [-1.51, 6.16, 8.145], [-4.646, 3.077, 8.145], [-7.695, 6.158, 8.149], [-4.626, 6.163, 8.184], [-1.53, 3.074, 8.185], [1.546, 6.159, 8.184], [-7.701, 3.077, 8.185], [-3.123, 3.08, 9.216], [-3.033, 6.156, 9.216], [-6.195, 6.153, 9.262], [0.04, 3.085, 9.261], [0.005, 6.168, 9.272], [-6.16, 3.069, 9.274], [-6.157, 9.236, 9.284], [-3.076, 4.618, 10.259], [-3.102, 1.56, 10.339], [-3.052, 7.676, 10.339], [0.022, 1.547, 10.37], [0.016, 4.634, 10.374], [-6.17, 4.606, 10.377], [-6.182, 7.689, 10.374], [-1.58, 4.329, 11.37], [-4.57, 4.903, 11.37], [-1.552, 1.887, 11.387], [-4.603, 7.351, 11.385], [-1.538, 7.697, 11.464], [-7.691, 4.508, 11.486], [1.532, 4.73, 11.49], [-1.846, 5.944, 12.995], [-4.286, 3.289, 12.997], [-7.618, 2.733, 13.036], [1.471, 6.507, 13.041], [1.499, 3.077, 13.07], [-4.871, 6.042, 15.277], [-2.824, 4.964, 16.122], [-1.281, 3.341, 15.818], [-6.619, 5.126, 16.664], [-3.541, 7.12, 16.895], [-0.016, 5.027, 16.726], [-8.584, 3.897, 16.917], [-3.035, 1.092, 17.41], [-4.888, 3.863, 17.658], [-7.21, 7.247, 17.684], [-0.937, 2.198, 18.127], [-3.186, 5.185, 18.709], [-5.094, 8.335, 18.584], [0.9, 3.308, 19.556], [-1.111, 6.262, 19.233], [-6.111, 3.205, 19.601], [-2.552, 3.175, 20.02], [-4.796, 6.521, 20.265], [-0.622, 0.193, 20.357], [0.348, 5.297, 21.028], [-4.508, 1.945, 20.909], [-6.58, 5.058, 21.133], [-1.546, 4.097, 22.012], [-3.435, 7.386, 22.014], [-8.553, 3.97, 22.209]]}}, {"contact_face": "(010)", "contact_strains_percent": [2.6, -2.5], "area_angstrom2": 75.8, "formula": "C72Cu15Se33Si80", "electron_barrier_eV": 0.05, "hole_barrier_eV": 2.17, "interface_energy_J_per_m2": 0.79, "rough_electron_barriers_at_the_semiconductors_upper_and_lower_faces_from_the_field_in_its_middle_eV": [0.44, -0.34], "k_mesh": [4, 2, 1], "largest_force_eV_per_angstrom": 0.069, "relaxation_settled": true, "thickest_mixed_layer_angstrom": 0.0, "contact_atoms": 48, "contact_atoms_over_3.6_angstrom_from_the_semiconductors": 36, "structure_from_the_learned_potential": {"lattice_angstrom": [[-6.157, 0.0, 0.0], [-3.079, -12.314, 0.0], [1.287, -0.758, 36.011]], "species": ["Se", "Se", "Se", "Cu", "Cu", "Cu", "Cu", "Se", "Se", "Se", "Se", "Se", "Cu", "Se", "Se", "Se", "Se", "Se", "Si", "Si", "Si", "Si", "Si", "Si", "Si", "Si", "C", "C", "C", "C", "C", "C", "C", "C", "Si", "Si", "Si", "Si", "Si", "Si", "Si", "Si", "C", "C", "C", "C", "C", "C", "C", "C", "Si", "Si", "Si", "Si", "Si", "Si", "Si", "Si", "C", "C", "C", "C", "C", "C", "C", "C", "Si", "Si", "Si", "Si", "Si", "Si", "Si", "Si", "C", "C", "C", "C", "C", "C", "C", "C", "Si", "Si", "Si", "Si", "Si", "Si", "Si", "Si", "C", "C", "C", "C", "C", "C", "C", "C", "Si", "Si", "Si", "Si", "Si", "Si", "Si", "Si", "C", "C", "C", "C", "C", "C", "C", "C", "Si", "Si", "Si", "Si", "Si", "Si", "Si", "Si", "C", "C", "C", "C", "C", "C", "C", "C", "Si", "Si", "Si", "Si", "Si", "Si", "Si", "Si", "C", "C", "C", "C", "C", "C", "C", "C", "Si", "Si", "Si", "Si", "Si", "Si", "Si", "Si", "C", "C", "C", "C", "C", "C", "C", "C", "Si", "Si", "Si", "Si", "Si", "Si", "Si", "Si", "Se", "Se", "Se", "Se", "Cu", "Cu", "Se", "Se", "Se", "Se", "Cu", "Cu", "Cu", "Cu", "Se", "Se", "Se", "Se", "Se", "Se", "Se", "Se", "Cu", "Cu", "Cu", "Cu", "Se", "Se", "Se", "Se"], "cartesian_positions_angstrom": [[-3.703, -0.316, -15.999], [-2.663, -10.066, -16.21], [-5.256, -6.546, -16.397], [-5.812, -8.859, -16.112], [-1.381, -0.892, -15.6], [-2.975, -6.734, -15.773], [-5.208, -4.029, -15.593], [-1.406, -3.336, -15.655], [-1.634, -8.453, -14.861], [-4.609, -10.76, -15.087], [-3.097, -4.652, -14.516], [-5.289, -1.612, -14.895], [-3.063, -4.15, -12.165], [-3.069, -11.128, -11.941], [-6.162, -10.443, -11.947], [-6.154, -4.608, -11.938], [-3.066, -1.659, -11.92], [-3.1, -7.571, -11.87], [-7.698, -10.77, -10.345], [-4.614, -10.77, -10.359], [-4.897, -7.677, -10.341], [-7.434, -7.68, -10.346], [-4.901, -1.551, -10.339], [-1.25, -1.552, -10.335], [-4.446, -4.608, -10.327], [-1.71, -4.607, -10.323], [-7.685, -12.313, -9.28], [-4.623, -12.31, -9.284], [-7.705, -9.232, -9.275], [-4.618, -9.236, -9.28], [-4.63, -6.143, -9.259], [-7.696, -6.147, -9.262], [-4.624, -3.073, -9.252], [-1.527, -3.074, -9.25], [-3.076, -0.02, -8.18], [-3.083, -9.211, -8.18], [-3.082, -6.168, -8.172], [-6.16, -9.254, -8.163], [-3.076, -3.057, -8.167], [-3.077, -12.291, -8.164], [-6.162, -6.124, -8.155], [-6.155, -3.097, -8.145], [-6.16, -7.695, -7.098], [-3.08, -4.614, -7.095], [-6.156, -1.528, -7.092], [-6.158, -10.79, -7.09], [-3.079, -10.757, -7.091], [-3.077, -1.534, -7.079], [-3.081, -7.692, -7.082], [-6.157, -4.613, -7.056], [-7.697, -10.774, -5.99], [-4.621, -7.696, -5.989], [-7.696, -7.695, -5.989], [-4.618, -10.773, -5.99], [-4.618, -1.534, -5.986], [-1.537, -1.535, -5.986], [-1.546, -4.615, -5.984], [-4.612, -4.615, -5.982], [-7.695, -9.235, -4.905], [-1.541, -6.156, -4.904], [-1.541, -3.075, -4.902], [-4.62, -9.235, -4.905], [-4.617, -6.156, -4.904], [-4.617, -3.074, -4.902], [-4.619, 0.004, -4.903], [-1.538, 0.004, -4.904], [-6.157, -12.314, -3.81], [-6.157, -9.236, -3.81], [-6.157, -6.157, -3.81], [-3.079, -12.314, -3.81], [-3.079, -9.236, -3.81], [-3.079, -6.157, -3.81], [-3.079, -3.079, -3.81], [-6.157, -3.079, -3.81], [-6.157, -10.775, -2.721], [-6.157, -7.696, -2.721], [-6.157, -4.618, -2.721], [-3.079, -10.775, -2.721], [-3.079, -7.696, -2.721], [-3.079, -4.618, -2.721], [-3.079, -1.539, -2.721], [-6.157, -1.539, -2.721], [-1.539, -1.539, -1.633], [-4.618, -10.775, -1.633], [-4.618, -7.696, -1.633], [-4.618, -1.539, -1.633], [-7.696, -10.775, -1.633], [-7.696, -7.696, -1.633], [-1.539, -4.618, -1.633], [-4.618, -4.618, -1.633], [-1.539, 0.0, -0.544], [-4.618, -9.236, -0.544], [-4.618, -6.157, -0.544], [-4.618, 0.0, -0.544], [-7.696, -9.236, -0.544], [-1.539, -6.157, -0.544], [-1.539, -3.079, -0.544], [-4.618, -3.079, -0.544], [-6.157, -3.079, 0.544], [-3.079, -12.314, 0.544], [-3.079, -9.236, 0.544], [-3.079, -3.079, 0.544], [-6.157, -12.314, 0.544], [-6.157, -9.236, 0.544], [-6.157, -6.157, 0.544], [-3.079, -6.157, 0.544], [-6.157, -1.539, 1.633], [-3.079, -10.775, 1.633], [-3.079, -7.696, 1.633], [-3.079, -1.539, 1.633], [-6.157, -10.775, 1.633], [-6.157, -7.696, 1.633], [-6.157, -4.618, 1.633], [-3.079, -4.618, 1.633], [-4.618, -4.618, 2.721], [-4.618, -1.539, 2.721], [-7.696, -10.775, 2.721], [-1.539, -4.618, 2.721], [-1.539, -1.539, 2.721], [-4.618, -10.775, 2.721], [-4.618, -7.696, 2.721], [-7.696, -7.696, 2.721], [-4.618, -3.079, 3.81], [-7.696, -12.314, 3.81], [-7.696, -9.236, 3.81], [-1.539, -3.079, 3.81], [-4.618, -12.314, 3.81], [-4.618, -9.236, 3.81], [-4.618, -6.157, 3.81], [-1.539, -6.157, 3.81], [-3.08, -6.167, 4.892], [-3.079, -3.075, 4.889], [-6.154, -12.317, 4.899], [-6.157, -6.158, 4.898], [-6.156, -3.088, 4.887], [-3.078, -12.309, 4.892], [-3.08, -9.236, 4.907], [-6.156, -9.237, 4.901], [-6.152, -1.542, 5.956], [-3.087, -4.622, 5.959], [-3.071, -1.539, 5.994], [-6.162, -4.623, 5.994], [-6.149, -10.777, 6.001], [-6.158, -7.697, 6.001], [-3.077, -10.775, 6.012], [-3.085, -7.699, 6.016], [-4.642, -1.551, 7.05], [-1.577, -4.614, 7.051], [-1.499, -1.545, 7.056], [-4.596, -4.622, 7.059], [-7.681, -10.79, 7.089], [-7.69, -7.689, 7.092], [-4.621, -10.786, 7.104], [-4.634, -7.695, 7.104], [-1.537, -3.081, 8.142], [-4.62, -3.085, 8.14], [-4.613, -0.029, 8.165], [-1.573, -6.132, 8.168], [-7.682, -9.241, 8.185], [-1.504, -0.022, 8.183], [-4.632, -6.149, 8.193], [-4.631, -9.237, 8.228], [-3.062, -0.369, 9.188], [-3.078, -2.804, 9.2], [-6.192, -5.8, 9.208], [-6.157, -3.358, 9.208], [-6.171, -9.249, 9.288], [-3.064, -9.223, 9.292], [-3.096, -6.284, 9.294], [-9.201, -12.192, 9.304], [-6.091, -11.011, 10.819], [-3.122, -4.479, 10.802], [-6.131, -1.686, 10.814], [-6.339, -7.497, 10.85], [-8.648, -10.577, 11.017], [-2.802, -7.84, 11.074], [-4.022, -7.45, 13.149], [-6.609, -4.462, 13.22], [-2.858, -1.502, 13.296], [-8.405, -10.757, 13.355], [-2.642, -3.807, 14.217], [-5.046, -0.806, 14.206], [-6.467, -6.754, 14.162], [-4.305, -9.838, 14.141], [-2.692, -6.263, 14.696], [-5.078, -3.292, 14.551], [-1.31, -0.218, 14.486], [-6.624, -9.27, 14.352], [-1.98, -3.215, 16.624], [-4.288, -0.132, 16.538], [-3.481, -9.333, 16.407], [-5.783, -6.287, 16.488], [-5.758, -3.808, 16.977], [-1.963, -0.741, 17.081], [-7.257, -9.888, 16.804], [-3.474, -6.897, 17.138], [-3.549, -4.464, 17.871], [-5.853, -1.421, 17.783], [-5.015, -10.55, 17.702], [-7.314, -7.548, 17.788]]}, "structure_relaxed_in_r2scan": {"lattice_angstrom": [[-6.157, 0.0, 0.0], [-3.079, -12.314, 0.0], [1.154, -0.927, 36.136]], "species": ["Se", "Se", "Se", "Cu", "Cu", "Cu", "Cu", "Se", "Se", "Se", "Se", "Se", "Cu", "Se", "Se", "Se", "Se", "Se", "Si", "Si", "Si", "Si", "Si", "Si", "Si", "Si", "C", "C", "C", "C", "C", "C", "C", "C", "Si", "Si", "Si", "Si", "Si", "Si", "Si", "Si", "C", "C", "C", "C", "C", "C", "C", "C", "Si", "Si", "Si", "Si", "Si", "Si", "Si", "Si", "C", "C", "C", "C", "C", "C", "C", "C", "Si", "Si", "Si", "Si", "Si", "Si", "Si", "Si", "C", "C", "C", "C", "C", "C", "C", "C", "Si", "Si", "Si", "Si", "Si", "Si", "Si", "Si", "C", "C", "C", "C", "C", "C", "C", "C", "Si", "Si", "Si", "Si", "Si", "Si", "Si", "Si", "C", "C", "C", "C", "C", "C", "C", "C", "Si", "Si", "Si", "Si", "Si", "Si", "Si", "Si", "C", "C", "C", "C", "C", "C", "C", "C", "Si", "Si", "Si", "Si", "Si", "Si", "Si", "Si", "C", "C", "C", "C", "C", "C", "C", "C", "Si", "Si", "Si", "Si", "Si", "Si", "Si", "Si", "C", "C", "C", "C", "C", "C", "C", "C", "Si", "Si", "Si", "Si", "Si", "Si", "Si", "Si", "Se", "Se", "Se", "Se", "Cu", "Cu", "Se", "Se", "Se", "Se", "Cu", "Cu", "Cu", "Cu", "Se", "Se", "Se", "Se", "Se", "Se", "Se", "Se", "Cu", "Cu", "Cu", "Cu", "Se", "Se", "Se", "Se"], "cartesian_positions_angstrom": [[-3.715, -0.296, -15.81], [-3.052, -9.74, -16.243], [-5.17, -6.457, -16.453], [-5.539, -8.884, -16.154], [-1.421, -1.03, -15.551], [-2.834, -6.67, -15.907], [-5.187, -4.089, -15.629], [-1.41, -3.424, -15.637], [-1.491, -8.421, -15.015], [-4.718, -11.01, -15.024], [-3.113, -4.705, -14.458], [-5.352, -1.731, -14.875], [-3.065, -4.193, -12.118], [-3.068, -11.116, -11.958], [-6.168, -10.481, -11.956], [-6.161, -4.615, -11.987], [-3.066, -1.677, -11.947], [-3.103, -7.589, -11.933], [-7.7, -10.776, -10.354], [-4.615, -10.776, -10.373], [-4.859, -7.682, -10.353], [-7.472, -7.685, -10.358], [-4.87, -1.553, -10.336], [-1.28, -1.554, -10.334], [-4.483, -4.612, -10.335], [-1.671, -4.612, -10.33], [-7.686, -12.316, -9.275], [-4.622, -12.312, -9.281], [-7.707, -9.235, -9.278], [-4.617, -9.239, -9.283], [-4.63, -6.146, -9.265], [-7.696, -6.149, -9.267], [-4.626, -3.082, -9.255], [-1.525, -3.083, -9.252], [-3.076, -0.02, -8.183], [-3.083, -9.215, -8.188], [-3.083, -6.17, -8.178], [-6.16, -9.258, -8.173], [-3.077, -3.063, -8.171], [-3.078, -12.292, -8.167], [-6.16, -6.128, -8.162], [-6.155, -3.101, -8.149], [-6.159, -7.697, -7.102], [-3.079, -4.618, -7.094], [-6.156, -1.534, -7.092], [-6.158, -10.789, -7.09], [-3.079, -10.759, -7.09], [-3.076, -1.539, -7.081], [-3.081, -7.694, -7.086], [-6.159, -4.618, -7.059], [-7.697, -10.774, -5.992], [-4.621, -7.696, -5.994], [-7.696, -7.697, -5.995], [-4.619, -10.774, -5.992], [-4.618, -1.537, -5.99], [-1.537, -1.537, -5.989], [-1.547, -4.618, -5.985], [-4.612, -4.618, -5.985], [-7.695, -9.235, -4.907], [-1.54, -6.159, -4.905], [-1.54, -3.077, -4.904], [-4.62, -9.235, -4.907], [-4.617, -6.159, -4.905], [-4.617, -3.077, -4.905], [-4.619, 0.001, -4.906], [-1.538, 0.001, -4.906], [-6.157, -12.314, -3.81], [-6.157, -9.236, -3.81], [-6.157, -6.157, -3.81], [-3.079, -12.314, -3.81], [-3.079, -9.236, -3.81], [-3.079, -6.157, -3.81], [-3.079, -3.079, -3.81], [-6.157, -3.079, -3.81], [-6.157, -10.775, -2.721], [-6.157, -7.696, -2.721], [-6.157, -4.618, -2.721], [-3.079, -10.775, -2.721], [-3.079, -7.696, -2.721], [-3.079, -4.618, -2.721], [-3.079, -1.539, -2.721], [-6.157, -1.539, -2.721], [-1.539, -1.539, -1.633], [-4.618, -10.775, -1.633], [-4.618, -7.696, -1.633], [-4.618, -1.539, -1.633], [-7.696, -10.775, -1.633], [-7.696, -7.696, -1.633], [-1.539, -4.618, -1.633], [-4.618, -4.618, -1.633], [-1.539, 0.0, -0.544], [-4.618, -9.236, -0.544], [-4.618, -6.157, -0.544], [-4.618, 0.0, -0.544], [-7.696, -9.236, -0.544], [-1.539, -6.157, -0.544], [-1.539, -3.079, -0.544], [-4.618, -3.079, -0.544], [-6.157, -3.079, 0.544], [-3.079, -12.314, 0.544], [-3.079, -9.236, 0.544], [-3.079, -3.079, 0.544], [-6.157, -12.314, 0.544], [-6.157, -9.236, 0.544], [-6.157, -6.157, 0.544], [-3.079, -6.157, 0.544], [-6.157, -1.539, 1.633], [-3.079, -10.775, 1.633], [-3.079, -7.696, 1.633], [-3.079, -1.539, 1.633], [-6.157, -10.775, 1.633], [-6.157, -7.696, 1.633], [-6.157, -4.618, 1.633], [-3.079, -4.618, 1.633], [-4.618, -4.618, 2.721], [-4.618, -1.539, 2.721], [-7.696, -10.775, 2.721], [-1.539, -4.618, 2.721], [-1.539, -1.539, 2.721], [-4.618, -10.775, 2.721], [-4.618, -7.696, 2.721], [-7.696, -7.696, 2.721], [-4.618, -3.079, 3.81], [-7.696, -12.314, 3.81], [-7.696, -9.236, 3.81], [-1.539, -3.079, 3.81], [-4.618, -12.314, 3.81], [-4.618, -9.236, 3.81], [-4.618, -6.157, 3.81], [-1.539, -6.157, 3.81], [-3.08, -6.166, 4.9], [-3.079, -3.071, 4.895], [-6.154, -12.315, 4.909], [-6.157, -6.155, 4.906], [-6.156, -3.084, 4.893], [-3.079, -12.304, 4.901], [-3.079, -9.236, 4.916], [-6.156, -9.236, 4.913], [-6.152, -1.538, 5.952], [-3.086, -4.619, 5.954], [-3.071, -1.539, 5.992], [-6.16, -4.616, 5.987], [-6.15, -10.777, 6.007], [-6.157, -7.693, 6.001], [-3.078, -10.771, 6.015], [-3.084, -7.699, 6.013], [-4.644, -1.544, 7.058], [-1.576, -4.607, 7.054], [-1.496, -1.54, 7.062], [-4.593, -4.614, 7.063], [-7.685, -10.788, 7.107], [-7.69, -7.682, 7.103], [-4.619, -10.785, 7.121], [-4.631, -7.686, 7.113], [-1.538, -3.077, 8.132], [-4.618, -3.079, 8.132], [-4.619, -0.03, 8.17], [-1.572, -6.121, 8.159], [-7.686, -9.234, 8.19], [-1.496, -0.024, 8.184], [-4.622, -6.136, 8.184], [-4.627, -9.227, 8.229], [-3.06, -0.332, 9.189], [-3.078, -2.801, 9.195], [-6.187, -5.82, 9.195], [-6.158, -3.351, 9.199], [-6.173, -9.244, 9.292], [-3.066, -9.208, 9.319], [-3.091, -6.243, 9.308], [-9.202, -12.23, 9.342], [-6.107, -10.999, 10.831], [-3.125, -4.428, 10.822], [-6.145, -1.747, 10.838], [-6.359, -7.486, 10.853], [-8.773, -10.611, 11.007], [-2.825, -7.798, 11.048], [-3.99, -7.443, 13.152], [-6.628, -4.488, 13.274], [-2.888, -1.526, 13.3], [-8.426, -10.805, 13.338], [-2.637, -3.795, 14.282], [-5.061, -0.816, 14.224], [-6.488, -6.77, 14.209], [-4.288, -9.807, 14.132], [-2.702, -6.237, 14.727], [-5.078, -3.281, 14.58], [-1.317, -0.188, 14.428], [-6.598, -9.257, 14.335], [-1.994, -3.189, 16.753], [-4.283, -0.124, 16.584], [-3.486, -9.353, 16.438], [-5.79, -6.292, 16.512], [-5.747, -3.809, 16.982], [-1.907, -0.687, 16.944], [-7.21, -9.871, 16.724], [-3.529, -6.96, 17.212], [-3.586, -4.536, 17.941], [-5.89, -1.448, 17.772], [-5.04, -10.604, 17.706], [-7.337, -7.596, 17.795]]}}], "notes_on_the_results": {"notes": ["in cell 2 part of the thin contact has sheared or left its crystal's sites, and the interface energy includes what that gained", "at electron barriers under 0.02 eV the Fermi level is inside r²SCAN's own conduction band, whose electrons may hold the barrier up", "the search could add or remove atoms at the chemical potentials given, as if from a reservoir, and the interface energy includes what that gained; had the two crystals been their only source, with pure elements left over, the same cells would give 0.98 J/m², or less if those elements reacted in turn"]}, "run_times": ["structure search with the learned potential PET-MAD, 5 runs (97 to 200 atoms): 550 to 782 s each on 16 vCPUs (AMD EPYC, Intel Xeon).", "r²SCAN relaxation in our DFT code, 2 runs (189 to 200 atoms): 258 to 293 s each on 16 vCPUs (AMD EPYC).", "r²SCAN single point in our DFT code (189 atoms): 815 s on 16 vCPUs (AMD EPYC).", "r²SCAN single point in our DFT code (200 atoms): 142 s on 16 vCPUs (AMD EPYC).", "structure search with the learned potential PET-MAD (158 atoms): 669 s on 16 vCPUs (Intel Xeon).", "r²SCAN relaxation of a contact's cell in our DFT code (158 atoms): 659 s on 16 vCPUs (Intel Xeon).", "r²SCAN single point of a contact's cell in our DFT code (158 atoms): 178 s on 16 vCPUs (Intel Xeon).", "r²SCAN single point of the bulk semiconductor in our DFT code (2 atoms): 6 s on 16 vCPUs (Intel Xeon).", "r²SCAN single points of the bulk references in our DFT code, 5 runs (1 to 6 atoms): 4 to 9 s each on 8 vCPUs (AMD EPYC, Intel Xeon).", "r²SCAN single points of the bulk references in our DFT code (2 atoms): 4 s on 16 vCPUs (AMD EPYC)."]}